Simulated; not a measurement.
{"property": "capture of carriers at a defect's level", "host": "wurtzite GaN", "formula": "GaN", "space_group": "P6_3mc", "defect": "P on a site of N next to Sc on a site of Ga", "symbol": "P_N–Sc_Ga", "level": "(+1/0)", "series": ["Capture at the levels of P_N–Sc_Ga in wurtzite GaN", "Capture at the (+1/0) level of P_N in wurtzite GaN, alone and with a neighbouring defect", "Capture at the (+1/0) level of Sc_Ga in wurtzite GaN, alone and with a neighbouring defect"], "method": "Every value is calculated by DFT, and not measured, in our plane-wave PAW DFT code. Each is under its method's name: the screened hybrid HSE06; DD-r²SCAN, which is r²SCAN with a share of 1/ε∞ = 0.184 of unscreened exact exchange; the middle-range hybrid HISS; or plain r²SCAN, whose gap is too narrow. The cell has 156 sites, on r²SCAN's lattice, with one mean-value k-point and smooth cutoffs centred on 480 eV (HSE06 and HISS) and 510 eV (DD-r²SCAN and r²SCAN). Each charge's start came from a search of many sites, shapes and spins in r²SCAN and HSE06, on an earlier build. HSE06 relaxed those starts. To find two states that a downhill path joins, one charge's structure is then given the other charge and relaxed. Each method relaxed both states at those spins, and followed each along the line through the minima, with closed shells kept unpolarised. Lower electronic states were searched for at both minima's structures, and not at the other points. The points take a looser SCF tolerance than the default, which moved a test's energy by under 0.2 meV. Where the carrier leaves its orbital on the defect, the difference of the two curves is extended as a straight line. Levels have Kumagai and Oba's correction (Phys. Rev. B 89, 195205), and count from that method's own band edges. The ions beyond the cell are added, as a second vibration that a point charge displaces, to the relaxation energies, Huang–Rhys factors, light, barriers and cross-sections. Cross-sections follow Alkauskas, Yan and Van de Walle (Phys. Rev. B 90, 075202), on each method's anharmonic curves. All take HSE06's electron–phonon coupling with the bands within 26 meV of the edge, uncorrected for the cell's charge, and a point charge's Sommerfeld factor at HSE06's harmonic mean mass. That analysis is by our own code. There is no spin–orbit coupling, dispersion term, vibrational entropy or narrowing of the gap by vibrations.", "lab_check": {"result": "This kind missed most of the marks that were set before it was compared with measurements. Only its levels passed. The figures are HSE06's, mostly for Si, Ge and GaN, and no gate oxide or silicon nitride was checked.", "levels": "Passed in HSE06 and DD-r²SCAN, and missed in the other two. 55 of 57 were found, and missed by 0.13 eV on average (10% of the gap), and by up to 0.67. DD-r²SCAN's missed by 0.13, HISS's by 0.18 and r²SCAN's by 0.28. Differences within a host missed by 0.14 eV, which is 90% of their mean size, though those over 0.2 eV had the right sign in 93% of pairs. The only three in oxides (Ga₂O₃ and ZnO) were all about 0.4 eV too shallow (34 to 71% of their depth). HSE06's gaps of GaN and AlN are 8% too narrow, and the other hybrids' 5 to 16% too wide. Oxides' gaps may be further off.", "relaxation_energies": "Missed. 20 were too large by 0.17 eV on average (53% of the measured mean), as an offset and not a factor, and the other hybrids' were larger still. In GaN about 0.07 eV of that comes from how the measured ones are defined. Changes within a host were good to 28%, and those over 0.1 eV had the right sign in 96% of pairs. Ten phonon energies were 37% too low, largely as they leave out the ions beyond the cell.", "light": "Missed. All 16 energies were too low, by 0.45 eV on average (17%; DD-r²SCAN's missed by 12% and HISS's by 11%) and by up to 1.3 in ZnO, though changes over 0.2 eV within a host all had the right sign. Ten widths in GaN were within 11% on average, but their order was unreliable.", "cross_sections": "Missed badly. 30 of 44 got a value. The 16 that release under three times their relaxation energy were off by a median factor of 10, and by up to 10⁵. The other 14 were off by a median factor of about 6,000, and by up to 10¹⁰ or more, nearly all too low, as were all 7 at attractive centres.", "barriers": "Missed. The cross-sections' own had a value for only 11, which missed by 0.02 eV on average, or as much as their size. Of the 16 classical barriers on the curves, 8 were under 0.1 eV, and the rest were 0.12 to 2.3 eV. So a high barrier or a small cross-section here doesn't show that the real capture is slow."}, "known_error": "A random sample, of 69 levels of 25 defects, was repeated in HSE06 in a cell about twice as large, at one k-point. In gaps over 2 eV the levels moved by 0.3% of the gap on average, the relaxation energies by 1.5% of their mean and the barriers by 5% of theirs. In narrower gaps those were 1.3%, 7% and 27%, the last mostly in a few cases. Cross-sections typically moved under twofold, but at worst by over 10⁵ (in Ge). By the later, fuller set of those repeats, about one in nine distances between the minima, and one in seven Huang–Rhys factors, moved by 10% or more. Searching 26 crossings in all coordinates changed their barriers by about 20% of their mean, and lowered 5 by over 0.1 eV. In a small cell, VASP's HSE06 repeated 172 sums of the two relaxation energies to 0.3% of their mean in the wider gaps, and to 0.5% in the narrower. In one more it ended in another electronic state, and was 55% higher. A barrier that rests on an extended curve is rough. Searching 61 defects again, with three times the random moves, found a lower state at 7 of their 183 stable charges (4%).", "definitions": "Q is the mass-weighted distance along the straight line from the higher charge's minimum (x = 0) to the lower's (x = 1). A charge's relaxation energy is its energy at the other's structure above its own minimum. Its phonon energy is from the cell's curvature along Q about that minimum, and its Huang–Rhys factor counts the phonons in its relaxation. A barrier on the curves is the least classical energy at which the two states meet, with the carrier at its band's edge. Tunnelling or a crossing off the line can make a real activation energy far lower, and a repulsive centre's field adds to it. Marcus's is (released − λ)²/4λ, for the mean relaxation energy λ, where the two are within twofold. A capture is inverted if it releases more than the final charge's relaxation energy. Light's energies are vertical ones, between the level and that band's edge. They're given where they lie in the gap and both charges keep the carrier on the defect, and don't show that it glows. A width is at half height, for a Gaussian. It takes one vibration along the line for all those in the cell, and so is narrower than they would give wherever soft and stiff ones both take part. A cross-section is for direct capture by many phonons alone, into one final structure, and is the coefficient over √(3kT/m), with the density-of-states mass. It leaves out capture through excited or hydrogen-like states, other vibrations, Auger capture and light, so a real one can be far larger. The carrier is taken to be in its band, though many oxides trap holes by themselves. A host's atom between the sites, with an empty site beside it, has sometimes just swung aside by about 1 Å, with its bonds whole. A small v is a vacancy.", "notes_with_values_in_HSE06_unless_they_name_another_method": ["Some of these results are doubtful; see the notes after them."], "band_gap_eV": {"HSE06": 3.21, "DD-r²SCAN": 3.69, "HISS": 4.06, "r²SCAN": 2.36}, "level_above_valence_band_eV": {"HSE06": 0.28, "DD-r²SCAN": 0.49, "HISS": 0.55, "r²SCAN": -0.05}, "distance_between_the_minima_u½Å": {"HSE06": 1.56, "DD-r²SCAN": 1.61, "HISS": 1.69, "r²SCAN": 0.87}, "longest_move_of_an_atom_Å": {"HSE06": 0.1, "DD-r²SCAN": 0.1, "HISS": 0.1, "r²SCAN": 0.06}, "part_of_each_relaxation_energy_from_ions_beyond_the_cell_eV": 0.14, "states": [{"charge": 1, "net_spin_μB": 1, "structure_in_HSE06": "One P lies on a 4-fold site of N, with 3 Ga at 2.24 Å and 1 Sc at 2.61 Å. One Sc lies 0.73 Å from a 4-fold site of Ga, with 4 N at 2.02 to 2.32 Å and 1 P at 2.61 Å. Those two atoms are 2.62 Å apart.", "relaxation_is_a_rough_one_from_an_extended_curve_in": "HSE06, DD-r²SCAN and r²SCAN", "relaxation_energy_eV": {"HSE06": 0.44, "DD-r²SCAN": 0.47, "HISS": 0.57, "r²SCAN": 0.21}, "phonon_energy_meV": {"HSE06": 33, "DD-r²SCAN": 34, "HISS": 36, "r²SCAN": 28}, "Huang_Rhys_factor": {"HSE06": 11.0, "DD-r²SCAN": 11.0, "HISS": 14.0, "r²SCAN": 4.1}}, {"charge": 0, "net_spin_μB": 0, "structure_in_HSE06": "One P lies on a 4-fold site of N, with 3 Ga at 2.21 Å and 1 Sc at 2.44 Å. One Sc lies 0.63 Å from a 4-fold site of Ga, with 4 N at 2.04 to 2.48 Å and 1 P at 2.44 Å. Those two atoms are 2.44 Å apart.", "relaxation_energy_eV": {"HSE06": 0.56, "DD-r²SCAN": 0.59, "HISS": 0.68, "r²SCAN": 0.27}, "phonon_energy_meV": {"HSE06": 39, "DD-r²SCAN": 39, "HISS": 41, "r²SCAN": 37}, "Huang_Rhys_factor": {"HSE06": 12.0, "DD-r²SCAN": 13.0, "HISS": 15.0, "r²SCAN": 4.9}}], "electron_capture": {"reaction": "P_N–Sc_Ga(+1) + e⁻ → P_N–Sc_Ga(0)", "centre": "attractive", "energy_released_eV": {"HSE06": 2.94, "DD-r²SCAN": 3.2, "HISS": 3.51, "r²SCAN": 2.41}, "barrier_rests_on_an_extended_curve_in": "r²SCAN", "barrier_on_the_curves_eV": {"HISS": "over 2.5"}, "Marcus's_barrier_eV": {"HSE06": "over 2.5", "DD-r²SCAN": "over 2.5", "HISS": "over 2.5", "r²SCAN": "over 2.5"}, "emitted_light_eV": {"HSE06": 2.38, "DD-r²SCAN": 2.6, "HISS": 2.83, "r²SCAN": 2.14}, "its_width_at_0_K_eV": {"HSE06": 0.41, "DD-r²SCAN": 0.42, "HISS": 0.44, "r²SCAN": 0.33}, "doubts_on_the_cross_section": "In HSE06 the capture releases over three times its relaxation energy, where one vibration gives far too little, and other routes usually take over. An attractive centre often captures much faster through its hydrogen-like states.", "direct_multiphonon_cross_section_at_300_K_cm²": {"HSE06": "under 1e-24", "DD-r²SCAN": "under 1e-24", "HISS": "under 1e-24", "r²SCAN": "under 1e-24"}, "in_HSE06": {"coupling_eV_per_u½Å": 0.0052, "coupling_taken_at": "P_N–Sc_Ga(+1)", "Sommerfeld_factor_at_300_K": 7.4}}, "hole_capture": {"reaction": "P_N–Sc_Ga(0) + h⁺ → P_N–Sc_Ga(+1)", "centre": "neutral", "energy_released_eV": {"HSE06": 0.28, "DD-r²SCAN": 0.49, "HISS": 0.55, "r²SCAN": -0.05}, "barrier_rests_on_an_extended_curve_in": "HSE06 and DD-r²SCAN", "barrier_on_the_curves_eV": {"HSE06": 0.02, "DD-r²SCAN": 0.0, "HISS": 0.0, "r²SCAN": 0.08}, "Marcus's_barrier_eV": {"HSE06": 0.02, "DD-r²SCAN": 0.0, "HISS": 0.0, "r²SCAN": 0.08}, "absorbed_light_that_frees_the_carrier_eV": {"HSE06": 0.84, "DD-r²SCAN": 1.09, "HISS": 1.23, "r²SCAN": 0.22}, "direct_multiphonon_cross_section_at_300_K_cm²": {"HSE06": 1.4e-16, "DD-r²SCAN": 2.9e-16, "HISS": 2.9e-16, "r²SCAN": 2.4e-18}, "its_range_among_the_hybrids_in_decades": 0.3, "in_HSE06": {"coupling_eV_per_u½Å": 0.0053, "coupling_taken_at": "P_N–Sc_Ga(+1)", "Sommerfeld_factor_at_300_K": 1.0, "coefficient_at_300_K_cm³_per_s": 1.5e-09, "cross_section_cm²": {"150 K": 2.2e-16, "450 K": 1.1e-16}, "its_activation_energy_near_300_K_eV": -0.02}}, "agreement_between_methods": {"the_level_lies": {"in the gap's lower half": "HSE06, DD-r²SCAN and HISS", "outside the gap": "r²SCAN"}, "the_lower_barrier_on_the_curves_is": {"the hole's": "HSE06, DD-r²SCAN, HISS and r²SCAN"}, "the_electron's_capture_is": {"inverted": "HSE06, DD-r²SCAN, HISS and r²SCAN"}, "the_hole's_capture_is": {"not inverted": "HSE06, HISS and r²SCAN", "inverted": "DD-r²SCAN"}, "range_of_λ_among_the_hybrids_as_percent_of_its_mean": 23}, "atoms_in_HSE06": {"orbital_that_takes_the_carrier": "By Löwdin's projections at x = 0.5 and one k-point, which can make like atoms differ, it has 44% on P1 (mostly p), 8% on Sc1 (mostly d) and 5% on N5 (mostly p), and 8% on the half of the atoms that is furthest from the defect.", "bonds_and_near_distances_that_change_most_Å_from_+1_to_0": ["P1–Sc1 2.615 → 2.439", "N4–Sc1 2.318 → 2.479", "N4–Ga5 2.085 → 2.026", "Ga3–P1 2.242 → 2.212", "Ga4–N2 1.963 → 1.932", "Ga2–P1 2.241 → 2.211"], "columns": "atom | place at x = 0, in Å from the defect's middle | move to x = 1, in Å | moments at x = 0 and 1, in μB | Bader charges likewise", "nearest_atoms": ["P1 | 0.00 0.00 1.31 | 0.00 0.00 -0.08 | 0.46 0.00 | -0.93 -1.23", "Sc1 | 0.00 0.00 -1.31 | 0.00 0.00 0.10 | 0.09 0.00 | 1.88 1.88", "N1 | 1.76 1.01 -1.27 | 0.01 0.01 -0.04 | 0.03 0.00 | -1.72 -1.73", "N2 | 0.00 -2.02 -1.27 | 0.00 -0.02 -0.04 | 0.03 0.00 | -1.71 -1.73", "N3 | -1.76 1.01 -1.27 | -0.01 0.01 -0.04 | 0.03 0.00 | -1.72 -1.73", "Ga1 | -0.01 -2.11 2.06 | 0.00 0.07 0.02 | 0.02 0.00 | 1.54 1.51", "Ga2 | -1.83 1.05 2.06 | 0.06 -0.03 0.02 | 0.02 0.00 | 1.53 1.51", "Ga3 | 1.83 1.05 2.06 | -0.06 -0.03 0.02 | 0.03 0.00 | 1.53 1.51", "N4 | 0.00 0.00 -3.62 | 0.00 0.00 -0.07 | 0.03 0.00 | -1.71 -1.73", "Ga4 | 0.00 -1.98 -3.23 | 0.00 0.02 -0.01 | 0.00 0.00 | 1.65 1.66", "N5 | 1.61 0.93 3.99 | 0.01 0.01 0.03 | 0.05 0.00 | -1.66 -1.68", "N6 | -3.29 0.00 1.37 | 0.01 0.00 0.00 | 0.00 0.00 | -1.68 -1.68", "N7 | 3.28 0.00 1.38 | -0.01 0.01 0.01 | 0.00 0.00 | -1.68 -1.68", "Ga5 | 0.00 0.00 -5.71 | 0.00 0.00 -0.01 | 0.00 0.00 | 1.68 1.68"]}, "curves_in_HSE06": {"columns": "x | Q in u½Å | the cell's energy in eV above its own minimum, of P_N–Sc_Ga(+1) | of P_N–Sc_Ga(0). Brackets mark a point that the curve leaves out, as one charge's electrons are changing their state there or before it, and a dash one that wasn't obtained.", "points": ["-2.65 | -4.14 | 2.629 | 5.304", "-1.99 | -3.11 | 1.419 | 3.551", "-1.34 | -2.09 | 0.613 | 2.176", "-0.67 | -1.05 | 0.150 | 1.133", "0.00 | 0.00 | 0.000 | 0.417", "0.25 | 0.39 | 0.020 | 0.237", "0.50 | 0.78 | 0.077 | 0.107", "0.75 | 1.17 | 0.166 | 0.027", "1.00 | 1.56 | (0.246) | 0.000", "1.57 | 2.46 | (0.510) | 0.149", "2.13 | 3.34 | (1.032) | 0.618", "2.68 | 4.19 | (1.851) | 1.422", "3.22 | 5.04 | – | 2.627"]}, "host_crystal": {"primitive_cell_Å": ["3.1839 0.0000 0.0000", "-1.5920 2.7574 0.0000", "0.0000 0.0000 5.1846"], "supercell_matrix": [[3, -1, 1], [-2, -3, 2], [1, -2, -2]], "nearest_image_Å": 12.6, "means_over_directions_in_r²SCAN": {"optical_permittivity": 5.43, "static_permittivity": 9.95, "mean_longitudinal_optical_phonon_meV": 91}, "masses_of_one_band_and_valley_in_HSE06": {"electron": {"density_of_states": 0.2, "harmonic_mean": 0.2}, "hole": {"density_of_states": 1.4, "harmonic_mean": 0.51}}}, "notes_on_the_results": {"notes_with_values_in_HSE06_unless_they_name_another_method": ["In the search for starts this pair at +1 and 0 lay above its separated parts at every Fermi level, so there it isn't bound, and would last only while they can't move.", "In r²SCAN the level lies outside the gap, so one of the two charges would give up its carrier to a band."]}, "run_times": ["HSE06 relaxation and search for lower electronic states in our DFT code, 3 runs (156 atoms): 20 to 29 s each on one H100.", "HSE06 in our DFT code: both charges' relaxations, the points of both curves, and the searches for lower electronic states (156 atoms): 269 s on one H100.", "HSE06 relaxation of the perfect supercell, and band edges in the primitive cell, in our DFT code (156 atoms): 19 s on one H200.", "HSE06 electron–phonon couplings with the band edges in our DFT code (156 atoms): 130 s on one H100.", "DD-r²SCAN in our DFT code: both charges' relaxations, the points of both curves, and the searches for lower electronic states (156 atoms): 229 s on one H100.", "DD-r²SCAN relaxation of the perfect supercell, and band edges in the primitive cell, in our DFT code (156 atoms): 17 s on one H200.", "HISS in our DFT code: both charges' relaxations, the points of both curves, and the searches for lower electronic states (156 atoms): 242 s on one H100.", "HISS relaxation of the perfect supercell, and band edges in the primitive cell, in our DFT code (156 atoms): 28 s on one H200.", "r²SCAN in our DFT code: both charges' relaxations, the points of both curves, and the searches for lower electronic states (156 atoms): 1,010 s on 32 vCPUs (AMD EPYC 9755).", "r²SCAN relaxation of the perfect supercell, and band edges in the primitive cell, in our DFT code (156 atoms): 12 s on one H200."]}